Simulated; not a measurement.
{"formula": "Fe2(OH)3Cl", "space_group": "C2/m", "property": "magnetic ordering temperature, exchange couplings and magnons", "method": {"name": "r²SCAN+U (U = 2.5 eV on Fe) fit to collinear orders' energies, with a classical Monte Carlo", "program": "The DFT code and UppASD 6.0.2", "known_error": "On oxides and fluorides with a U it was mostly too low, and came within a quarter of the measured ordering temperature for 7 of 9 in our first test but only 1 of 11 in a second, where it gave 0.1 to 2 times the measured one, and it was far too high for a ferromagnetic iodide."}, "notes": ["These values belong to the calculated collinear order, which may well not be the real one, and another order would have others.", "The couplings are from the energies of collinear orders, with the relaxed crystal held. 24 runs were made, in cells of up to 36 atoms. The k-meshes have 24 to 48 points.", "The model leaves out anisotropy, which can hold a collinear order against a small gain.", "The Curie–Weiss temperature is much rougher than an ordering temperature, and can have the wrong sign where couplings compete.", "A coupling's neighbours are the number of such pairs that an atom of its first site has, on average.", "With the same couplings, quantum spins S would have mean-field and Curie–Weiss temperatures (S + 1)/S times as large as these classical ones.", "With a U the couplings and magnons may still be too strong. Classical spins order too low, which can hide that in the temperature.", "An element's sites are numbered as they come in the structure.", "The remaining notes are on the crystal's structure and ground state.", "In our tests on oxides, the gap in r²SCAN with a U missed measured ones by 0.5 eV on average, and was about as often too wide as too narrow.", "r²SCAN+U can choose the wrong magnetic order, or give one to a crystal that really has none.", "With a U, an order of the d orbitals can distort a crystal far more than it really does."], "caution": "Some of these results are doubtful; see the notes after them.", "structure": {"cell": {"a": 10.452, "b": 7.084, "c": 6.349, "beta": 119.04}, "sites": [["Fe", "2a", 0, 0, 0], ["Fe", "2c", 0, 0, 0.5], ["Fe", "4e", 0.25, 0.25, 0], ["O", "4i", 0.2275, 0, 0.1694], ["O", "8j", 0.0328, 0.1988, 0.7652], ["H", "4i", 0.2683, 0, 0.3423], ["H", "8j", 0.0342, 0.3035, 0.2747], ["Cl", "4i", 0.2888, 0, 0.7265]], "relaxed_in": "r²SCAN+U (U = 2.5 eV on Fe)", "starting_structure": "a calculated one from the Materials Cloud three-dimensional crystals database, as copied in the data set Massive Atomic Diversity"}, "values": {"curie_temperature_K": null, "mean_field_temperature_K": null, "curie_weiss_temperature_K": -17, "model_keeps_the_order": false, "magnon_bandwidth_meV": null, "mean_spins_with_what_they_induce_μB": {"Fe1": 4.0, "Fe3": 4.0, "Fe2": 4.0}, "chief_couplings": [{"pair": "Fe1–Fe3", "distance_Å": 3.16, "neighbours": 4, "spins": "opposed", "J_meV": -0.36}, {"pair": "Fe1–Fe2", "distance_Å": 3.17, "neighbours": 2, "spins": "parallel", "J_meV": 1.91}, {"pair": "Fe3–Fe2", "distance_Å": 3.46, "neighbours": 2, "spins": "opposed", "J_meV": -2.37}, {"pair": "Fe3–Fe2", "distance_Å": 5.3, "neighbours": 2, "spins": "opposed", "J_meV": 0.04}, {"pair": "Fe3–Fe3", "distance_Å": 3.54, "neighbours": 2, "spins": "parallel", "J_meV": 0.19}, {"pair": "Fe3–Fe3", "distance_Å": 6.31, "neighbours": 2, "spins": "parallel", "J_meV": -0.35}, {"pair": "Fe1–Fe1", "distance_Å": 6.31, "neighbours": 4, "spins": "parallel", "J_meV": -0.23}, {"pair": "Fe1–Fe1", "distance_Å": 6.35, "neighbours": 2, "spins": "parallel", "J_meV": -0.57}, {"pair": "Fe2–Fe2", "distance_Å": 6.31, "neighbours": 4, "spins": "parallel", "J_meV": -0.18}]}, "ground_state": {"method": "r²SCAN+U", "program": "dft", "energy_above_hull_meV_per_atom": 0, "magnetic_order": "ferrimagnetic"}, "notes_on_the_results": {"notes": ["They are fitted to E = −Σ J e·e over pairs of unit vectors, so a positive J favours parallel spins. There are 16 couplings, out to 6.3 Å, which take in those of longer bonds. Of the couplings, 7 are too small to tell from none, and taken as none. The fit misses the energies by 0.04 meV per spin, where those energies span 6.5 meV per spin.", "All of one atom's couplings add up to: Fe1 +3.17, Fe3 +5.07, Fe2 +12.4 meV. In such a sum each counts as positive where it favours this order. In the model, parallel spins lie 5.4 meV per spin above this order, with the structure held.", "Cooled in UppASD, the model ends in a spiral or canted state, 0.23 meV per spin below this order. That gain is 6.8% of the cooled state's energy. In that state the Fe1–Fe2 pairs at 3.17 Å that are parallel in this order have a mean cosine of +0.62, and the Fe3–Fe3 pairs at 6.31 Å that are parallel in this order have a mean cosine of −0.50.", "In a classical Monte Carlo (UppASD) the cooled state orders at 14 K, against 30 K in mean field. Since that state isn't the collinear order that was calculated, neither of its temperatures is given as a value.", "The remaining notes are on the crystal's structure and ground state.", "The crystal's relaxation began in space group R-3m with 18 atoms in the primitive cell, and didn't keep that symmetry.", "Its opposed Fe moments are equal, as in an antiferromagnet, and it counts as ferrimagnetic only because no symmetry relates their sites."]}, "run_times": {"this_property": ["r²SCAN+U single point, 4 runs (18 atoms, 48 k-points, spin-polarised): 21 to 29 s each on 4 vCPUs (AMD EPYC), summing to 1.7 min.", "r²SCAN+U single point, 20 runs (spin-polarised): from 14 s (18 atoms, 48 k-points) to 38 s (36 atoms, 24 k-points) on 16 vCPUs (AMD EPYC), summing to 7.5 min.", "UppASD, classical Heisenberg Monte Carlo temperature scan with the model's ground state (4 spins and 23 couplings per cell, supercells of some thousands of spins): 3.1 min on 16 vCPUs (AMD EPYC).", "Together these used 3.0 vCPU-hours."]}}